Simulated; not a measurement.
{"formula": "Na3VCl6", "space_group": "C2", "property": "magnetic ordering temperature, exchange couplings and magnons", "method": {"name": "r²SCAN+U+rVV10 (U = 1 eV on V) fit to collinear orders' energies, with a classical Monte Carlo", "program": "The DFT code and UppASD 6.0.2", "known_error": "On oxides and fluorides with a U it was mostly too low, and came within a quarter of the measured ordering temperature for 7 of 9 in our first test but only 1 of 11 in a second, where it gave 0.1 to 2 times the measured one, and it was far too high for a ferromagnetic iodide."}, "notes": ["These values belong to the calculated collinear order, which may well not be the real one, and another order would have others.", "The couplings are from the energies of collinear orders, with the relaxed crystal held. 16 runs were made, in cells of up to 40 atoms. The k-meshes have 10 to 24 points.", "The model leaves out anisotropy, which can hold a collinear order against a small gain.", "The Curie–Weiss temperature is much rougher than an ordering temperature, and can have the wrong sign where couplings compete.", "A coupling's neighbours are the number of such pairs that an atom of its first site has, on average.", "With the same couplings, quantum spins S would have mean-field and Curie–Weiss temperatures (S + 1)/S times as large as these classical ones.", "With a U the couplings and magnons may still be too strong. Classical spins order too low, which can hide that in the temperature.", "The remaining notes are on the crystal's structure and ground state.", "In our tests on five chlorides and bromides, the gap in r²SCAN with a U was up to 1.5 eV too narrow.", "r²SCAN+U+rVV10 can choose the wrong magnetic order, or give one to a crystal that really has none."], "caution": "Some of these results are doubtful; see the notes after them.", "values": {"curie_temperature_K": null, "mean_field_temperature_K": null, "curie_weiss_temperature_K": -0.56, "model_keeps_the_order": false, "magnon_bandwidth_meV": null, "mean_spins_with_what_they_induce_μB": {"V": 2.0}, "chief_couplings": [{"pair": "V–V", "distance_Å": 6.61, "neighbours": 2, "J_meV": -0.05}, {"pair": "V–V", "distance_Å": 6.61, "neighbours": 4, "J_meV": -0.02}, {"pair": "V–V", "distance_Å": 6.74, "neighbours": 2, "J_meV": -0.01}, {"pair": "V–V", "distance_Å": 7.59, "neighbours": 2, "J_meV": 0.02}, {"pair": "V–V", "distance_Å": 8.47, "neighbours": 4, "J_meV": 0.01}]}, "structure": {"cell": {"a": 6.736, "b": 11.388, "c": 6.604, "beta": 110.66}, "sites": [["Na", "2a", 0, 0, 0], ["Na", "2a", 0, 0.3279, 0], ["Na", "2b", 0, 0.8422, 0.5], ["V", "2a", 0, 0.6613, 0], ["Cl", "4c", 0.2232, 0.8103, 0.2266], ["Cl", "4c", 0.2131, 0.6633, 0.7753], ["Cl", "4c", 0.2281, 0.512, 0.2268]], "relaxed_in": "r²SCAN+U+rVV10 (U = 1 eV on V)", "starting_structure": "a calculated one, made by putting other elements into a structure from the Materials Project or the Crystallography Open Database and relaxing it with the learned potential PET-OMat"}, "ground_state": {"method": "r²SCAN+U+rVV10", "program": "dft", "energy_above_hull_meV_per_atom": 20, "magnetic_order": "ferromagnetic", "kind_of_order_is_decided_in_this_method": false}, "notes_on_the_results": {"notes": ["They are fitted to E = −Σ J e·e over pairs of unit vectors, so a positive J favours parallel spins. There are 5 couplings, out to 8.5 Å, which take in those of longer bonds. The fit misses the energies by 0.00 meV per spin, where those energies span 0.17 meV per spin. One of the orders lies 0.17 meV per spin below the calculated order.", "All of one atom's couplings add up to: V −0.14 meV.", "Cooled in UppASD, the model ends in a spiral with a period of about 9.1 Å, 0.18 meV per spin below this order. In that state the V–V pairs at 6.61 Å that are parallel in this order have a mean cosine of −0.70, and the V–V pairs at 6.74 Å that are parallel in this order have a mean cosine of −0.39.", "In a classical Monte Carlo (UppASD) the cooled state orders at 0.47 K, against 0.80 K in mean field. Since that state isn't the collinear order that was calculated, neither of its temperatures is given as a value.", "The remaining notes are on the crystal's structure and ground state.", "Another structure of this formula, one built by analogy in space group P-31c, lies 13 meV per atom below the crystal.", "The magnetic order is undecided, since the lowest states are too close to rank with confidence.", "The gap depends on the order: in r²SCAN+U+rVV10 and on the same k-points, another state, with opposed spins and no net moment, has a gap that is 0.16 eV wider."]}, "run_times": {"this_property": ["r²SCAN+U+rVV10 single point, 16 runs (spin-polarised): from 10 s (40 atoms, 12 k-points) to 42 s (40 atoms, 10 k-points) on 16 vCPUs, summing to 5.0 min.", "UppASD, classical Heisenberg Monte Carlo temperature scan with the model's ground state (1 spin and 7 couplings per cell, supercells of some thousands of spins): 33 s on 16 vCPUs (AMD EPYC).", "Together these used 89 vCPU-minutes."]}}